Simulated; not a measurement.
{"formula": "TiAl", "space_group": "P4/mmm", "property": "relaxed structure and formation energy", "method": {"name": "r²SCAN", "program": "dft", "known_error": "On alloys and other crystals with few anions or none in our tests, it missed measured formation enthalpies by 0.05 eV per atom and volumes by 1.5% on average."}, "notes": ["A learned potential took the relaxation's first steps, and DFT finished it. No distortion of lower symmetry was looked for, except any that an order of spins or orbitals brings, so the crystal may be unstable against one.", "The hull is built from a list of measured and predicted phases of these elements, in the same method. Most of those were relaxed by a learned potential and then loosely by DFT, which in a few left the potential's cell as it was.", "In our tests the cohesive energies of 22 transition metals missed by 0.4 eV per atom on average, and a compound carries its elements' errors in proportion.", "The states at the Fermi level are averaged over about 0.1 eV.", "The formation energy is relative to ω-Ti (lower in r²SCAN than its usual form) and fcc Al."], "caution": "Some of these results are doubtful; see the notes after them.", "structure": {"cell": {"a": 2.81, "c": 4.075}, "sites": [["Ti", "1a", 0, 0, 0], ["Al", "1d", 0.5, 0.5, 0.5]], "relaxed_in": "r²SCAN", "before_relaxation": {"source": "a calculated one from the Materials Project", "space_group": "P4/mmm", "cell": {"a": 2.811, "c": 4.066}, "sites": [["Ti", "1a", 0, 0, 0], ["Al", "1d", 0.5, 0.5, 0.5]]}}, "values": {"formation_energy_eV_per_atom": -0.445, "energy_above_hull_meV_per_atom": 0, "cohesive_energy_eV_per_atom": 4.58, "band_gap_eV": 0.0, "states_at_fermi_level_per_eV_per_atom": 0.76, "unenhanced_sommerfeld_coefficient_mJ_per_K2_per_mol_of_atoms": 1.79, "density_g_per_cm3": 3.86, "volume_Å3_per_atom": 16.09, "magnetic_order": "antiferromagnetic", "kind_of_order_is_decided_in_this_method": false, "net_moment_μB_per_formula_unit": 0.0, "dimensions_of_bonding": 3, "is_polar": false, "nearest_neighbours_Å": {"Al–Al": 2.81, "Ti–Ti": 2.81}, "neighbours": {"Ti": "4 Ti at 2.81 Å and 8 Al at 2.85 Å [cuboctahedron]", "Al": "4 Al at 2.81 Å and 8 Ti at 2.85 Å [cuboctahedron]"}, "lowest_mixture_of_other_formulas": [{"formula": "Ti4Al3", "space_group": "P6/mmm", "share_of_atoms": 0.583, "formation_energy_eV_per_atom": -0.397, "structure_is_by_analogy": true}, {"formula": "Ti2Al3", "space_group": "P4/m", "share_of_atoms": 0.417, "formation_energy_eV_per_atom": -0.459, "structure_is_by_analogy": true}], "energy_above_that_mixture_meV_per_atom": -22}, "measured": ["The measured enthalpy of formation is −0.377 eV per atom, taken here to be of the form with space group P4/mmm (quoted by Wang et al., Materials, 2024).", "The measured resistivity is 31 μΩ cm, at room temperature, by electrical resistivity measurements (Veeraraghavan et al., Acta Materialia, 1998).", "A measured enthalpy of formation is usually for about 298 K, and from the elements in their standard states. It includes zero-point motion and the heat that the compound and its elements take up from 0 K, which a calculated formation energy leaves out.", "Measured on TiAl (phase not stated): band gap 0 eV (metallic, no gap).", "Measured on TiAl (L1_0, P4/mmm): cohesive energy 4.51 eV per atom.", "Measured on TiAl (γ, tetragonal, P4/mmm): density 3.84 g/cm³.", "Measured on TiAl (L1_0, P4/mmm): density 3.89 g/cm³.", "Measured: formation enthalpy -72.7 kJ/mol.", "Measured: formation enthalpy -0.377 eV per atom."], "notes_on_the_results": {"notes": ["Learned potentials relaxed some other structures of this formula and put them higher, and DFT didn't calculate them. The nearest are in space groups Cmcm and Pm-3m, and are estimated to lie about 60 and 155 meV per atom higher.", "The relaxed crystal is itself among the listed phases, one from the Materials Project, and the Materials Project or the COD lists a sample in its space group.", "The magnetic order is undecided, since the lowest states are too close to rank with confidence. Only some starts reach its moments, and DFT often gives such a metal moments that the real one lacks, so this one's may not be real."]}, "run_times": {"relaxation_and_ground_state": ["r²SCAN single point, 11 runs: from 1 s (2 atoms, 1,694 k-points, light settings) to 39 s (4 atoms, 864 k-points, spin-polarised, light settings) on 4 vCPUs (Intel Xeon), summing to 2.3 min.", "r²SCAN relaxation, 4 runs (2 atoms): from 15 s (6,400 k-points, 4 steps) to 50 s (2,700 k-points, spin-polarised, 5 steps) on 4 vCPUs (Intel Xeon), summing to 2.0 min.", "r²SCAN relaxation (4 atoms, 3,200 k-points, spin-polarised, 5 steps): 82 s on 16 vCPUs (Intel Xeon).", "r²SCAN single point with band energies (4 atoms, 3,200 k-points, bands at 278 k-points, spin-polarised): 9 s on 16 vCPUs (Intel Xeon).", "Together these used 42 vCPU-minutes."]}}